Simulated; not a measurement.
{"formula": "Sc6GaS5", "space_group": "C2/m", "property": "relaxed structure and formation energy", "method": {"name": "r²SCAN", "program": "dft", "known_error": "On compounds other than oxides and halides in our tests, it missed measured formation enthalpies by 0.06 eV per atom and volumes by 1.6% on average. Its competing phases and elements may have used any of our builds. Put on one zero, their energies agreed within 0.13 meV per atom in nine of ten, but about one magnetic run in fifty ended in another state."}, "notes": ["A learned potential took the relaxation's first steps, and DFT finished it. No distortion of lower symmetry was looked for, except any that an order of spins or orbitals brings, so the crystal may be unstable against one.", "The hull is built from a list of measured and predicted phases of these elements, in the same method. Most of those were relaxed by a learned potential and then loosely by DFT, which in a few left the potential's cell as it was.", "In our tests the cohesive energies of 22 transition metals missed by 0.4 eV per atom on average, and a compound carries its elements' errors in proportion.", "The states at the Fermi level are averaged over about 0.1 eV.", "A label such as Sc1 counts that element's sites, in the structure's order.", "The formation energy is relative to hcp Sc (ferromagnetic in r²SCAN, unlike the real metal; the moments lower that metal by about 40 meV per Sc atom), α-Ga and orthorhombic S₈.", "Our list of phases has no other structure of this formula, so none was compared."], "values": {"formation_energy_eV_per_atom": -1.872, "energy_above_hull_meV_per_atom": 18, "cohesive_energy_eV_per_atom": 5.35, "band_gap_eV": 0.0, "states_at_fermi_level_per_eV_per_atom": 0.4, "unenhanced_sommerfeld_coefficient_mJ_per_K2_per_mol_of_atoms": 0.94, "density_g_per_cm3": 3.78, "volume_Å3_per_atom": 18.27, "magnetic_order": "none", "dimensions_of_bonding": 3, "is_polar": false, "nearest_neighbours_Å": {"Sc–Ga": 2.62, "Sc–S": 2.63}, "neighbours": {"Sc1": "1 Ga at 2.62 Å and 5 S (2 at 2.63, 2 at 2.64 and 1 at 2.65 Å)", "Sc2": "1 Ga at 2.62 Å and 5 S (2 at 2.63 and 3 at 2.64 Å)", "Ga": "6 Sc at 2.62 Å [octahedron]", "S1": "6 Sc (4 at 2.64 and 2 at 2.65 Å)", "S2": "6 Sc (4 at 2.63 and 2 at 2.64 Å)", "S3": "6 Sc (2 at 2.63 and 4 at 2.64 Å)"}, "shortest_distances_of_other_pairs_Å": {"Sc–Sc": 3.7}, "lowest_mixture_of_other_formulas": [{"formula": "ScS", "space_group": "P6_3/mmc", "share_of_atoms": 0.667, "formation_energy_eV_per_atom": -2.123, "structure_is_by_analogy": true}, {"formula": "Sc2GaS", "space_group": "Cmcm", "share_of_atoms": 0.333, "formation_energy_eV_per_atom": -1.424, "structure_is_from": "Alexandria"}], "energy_above_that_mixture_meV_per_atom": 18}, "structure": {"cell": {"a": 6.459, "b": 11.164, "c": 6.45, "beta": 109.46}, "sites": [["Sc", "4i", 0.249, 0, 0.7521], ["Sc", "8j", 0.2513, 0.3338, 0.751], ["Ga", "2a", 0, 0, 0], ["S", "2d", 0, 0.5, 0.5], ["S", "4g", 0, 0.3336, 0], ["S", "4h", 0, 0.1673, 0.5]], "relaxed_in": "r²SCAN", "before_relaxation": {"source": "a calculated one from the Alexandria database", "space_group": "C2/m", "cell": {"a": 6.475, "b": 11.168, "c": 6.453, "beta": 109.37}, "sites": [["Sc", "4i", 0.2518, 0, 0.7507], ["Sc", "8j", 0.2492, 0.3324, 0.7493], ["Ga", "2a", 0, 0, 0], ["S", "2d", 0, 0.5, 0.5], ["S", "4g", 0, 0.3334, 0], ["S", "4h", 0, 0.1668, 0.5]]}}, "notes_on_the_results": {"notes": ["Through its 5 S, each Sc shares edges with 8 Sc, and corners with 9 Sc (Sc–S–Sc 89 to 180°). That count leaves out Ga.", "The relaxed crystal is itself among the listed phases, one from Alexandria.", "No lower state came from starting with parallel spins."]}, "run_times": {"relaxation_and_ground_state": ["The learned potential PET-MAD, first guess at the structure, which DFT may not use (12 atoms): 11 s on 4 vCPUs (AMD EPYC).", "r²SCAN single point, 2 runs (12 atoms): 24 s (36 k-points, spin-polarised) and 26 s (160 k-points, light settings) on 4 vCPUs (Intel Xeon).", "r²SCAN single point, 3 runs (12 atoms): from 5 s (160 k-points, spin-polarised, light settings) to 19 s (8×8×8 k-mesh) on 16 vCPUs, summing to 32 s.", "r²SCAN relaxation (12 atoms, 192 k-points, 5 steps): 9 s on 16 vCPUs (AMD EPYC).", "r²SCAN single point with band energies (12 atoms, 6×6×6 k-mesh, bands at 282 k-points): 11 s on 16 vCPUs (AMD EPYC).", "Together these used 18 vCPU-minutes."]}}